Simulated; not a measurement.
{"formula": "Dy5Tc2O12", "space_group": "C2/m", "property": "band gap", "method": {"name": "HSE06, without phonons or spin–orbit coupling", "program": "our DFT code", "known_error": "In our one test on a magnet of a 4d or 5d metal HSE06's gap was about 2 eV wider than the measured one, and in 44 magnetic insulators of 3d metals it missed by 0.7 eV on average."}, "notes": ["Whether the gap is direct is judged in the zone of the magnetic cell, which is twice as large as the crystal's primitive cell and folds its bands.", "Real 4f levels can lie within the gap, and absorb light below it.", "The remaining notes are on the crystal's structure and ground state.", "Dy is calculated as trivalent, with its 4f electrons held in the core, so their moment and levels are left out. Its PAW file is pslibrary's, regenerated with an added f projector that was set by agreement with VASP.", "r²SCAN can choose the wrong magnetic order, or give one to a crystal that really has none."], "caution": "Some of these results are doubtful; see the notes after them.", "values": {"band_gap_eV": 1.2, "gap_type": "indirect", "least_direct_gap_eV": 1.31}, "structure": {"cell": {"a": 12.334, "b": 5.659, "c": 7.429, "beta": 107.8}, "sites": [["Dy", "2a", 0, 0, 0], ["Dy", "4i", 0.3038, 0, 0.1418], ["Dy", "4i", 0.3132, 0, 0.6728], ["Tc", "4h", 0, 0.2213, 0.5], ["O", "4i", 0.0004, 0, 0.2983], ["O", "4i", 0.4989, 0, 0.3225], ["O", "8j", 0.154, 0.2518, 0.0743], ["O", "8j", 0.1643, 0.2525, 0.5832]], "relaxed_in": "r²SCAN", "starting_structure": "a calculated one from the Open Quantum Materials Database"}, "ground_state": {"method": "r²SCAN", "program": "our DFT code", "energy_above_hull_meV_per_atom": 0, "band_gap_eV": 0.16, "magnetic_order_without_4f_moments": "antiferromagnetic"}, "notes_on_the_results": {"notes": ["HSE06's state is the lower of two that were found with the d or f orbitals filled differently, by 6 meV per atom.", "HSE06 can hold up moments and open a false gap in a compound of a 4d or 5d metal that is really a metal, as many ruthenates and molybdates are."]}, "run_times": {"this_property": ["Our DFT code, HSE06 single point with band energies, 2 runs (38 atoms, 18 k-points, bands at 6 k-points, spin-polarised): 16 to 19 min each on 32 vCPUs (Intel Xeon).", "Our DFT code, PBEsol+U single point, 5 runs (38 atoms, 8 k-points, spin-polarised): 45 to 57 s each on 4 vCPUs (Intel Xeon), summing to 4.2 min.", "Our DFT code, PBEsol+U search for the lowest filling of the orbitals (38 atoms, 8 k-points, spin-polarised, light settings): 12 min on 4 vCPUs (Intel Xeon).", "Together these used 20 vCPU-hours."]}}